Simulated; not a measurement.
{"formula": "YTaO4", "space_group": "C2/c", "property": "point defect", "of": {"defect": "interstitial Y"}, "method": {"name": "HSE06 supercell at one k-point, with the atoms held where r²SCAN left them after a search in PBEsol, and corrected for its size", "program": "VASP 6.6.1, with our DFT code for the band gap and the permittivities, and pydefect 0.10.1 for the correction", "known_error": "This sort of defect wasn't checked systematically, but donors' levels deeper than 0.1 eV were 0.3 eV from measured ones on average, and anion vacancies' 0.5 eV."}, "notes": ["Charges from +3 to −3 were calculated, in a supercell of 60 atoms whose images lie 9.8 Å apart. There, at one mean-value k-point, away from Γ, VASP relaxed 16 defect structures with PBEsol, and then, with r²SCAN, the best at each charge that the defect held. A relaxation stops, often at its first step in the second functional, once it is predicted to gain under 4 meV more in the first or 8 meV in the second, and that gain is counted. One that runs out of steps may have up to 50 meV left. The size correction (after Kumagai and Oba) uses a static permittivity of 13 to 29 by axis.", "VASP then ran HSE06 on seven of the defect's structures and on the perfect cell, with the atoms held. Those are the states that were stable in r²SCAN or might become so, and the hybrid hasn't tested any other charge. The valence-band top is the perfect cell's highest level, moved by r²SCAN's step from its k-point to the true top, and the gap of 5.7 eV is HSE06's by our DFT code. These values leave out spin–orbit coupling, which hardly changes the ground state's gap.", "Each charge's spin was chosen in PBEsol, at a k-point that splits degenerate levels, so a higher one may be the true one. Only its likeliest places were calculated, so a lower one may have been missed. Only the nearest neighbours are listed, so longer bonds may be left out.", "The remaining notes are on the crystal's structure and ground state.", "In a wide-gap oxide of Ti, V, Nb, Ta, Mo or W, the gap in r²SCAN is typically 0 to 15% below the measured edge of absorption, by our tests."], "caution": "Some of these results are doubtful; see the notes after them.", "structure": {"cell": {"a": 6.99, "b": 10.966, "c": 5.06, "beta": 130.65}, "sites": [["Y", "4e", 0, 0.1314, 0.25], ["Ta", "4e", 0, 0.6018, 0.25], ["O", "8f", 0.1575, 0.2903, 0.6607], ["O", "8f", 0.2426, 0.4686, 0.2118]], "relaxed_in": "r²SCAN", "starting_structure": "a calculated one from the Materials Project"}, "values": {"host_band_gap_eV": 5.71, "stable_charges": [3, 2, 1, 0, -3], "further_charges_may_be_stable": true, "transition_levels": [{"charges": "+3/+2", "above_valence_band_eV": 3.8, "below_conduction_band_eV": 1.91}, {"charges": "+2/+1", "above_valence_band_eV": 4.2, "below_conduction_band_eV": 1.52}, {"charges": "+1/0", "above_valence_band_eV": 4.7, "below_conduction_band_eV": 1.02}, {"charges": "0/-3", "above_valence_band_eV": 5.22, "below_conduction_band_eV": 0.49}]}, "ground_state": {"method": "r²SCAN", "program": "our DFT code", "energy_above_hull_meV_per_atom": 0, "magnetic_order": "none"}, "notes_on_the_results": {"notes": ["As the Fermi level rises through the gap, the defect's charge goes from +3 to +2, then +1, then 0, then −3. (+3/+2) lies 3.80 eV above the valence-band top and 1.91 eV below the conduction-band bottom. (+2/+1) lies 4.20 eV above the valence-band top and 1.52 eV below the conduction-band bottom. (+1/0) lies 4.70 eV above the valence-band top and 1.02 eV below the conduction-band bottom. (0/−3) lies 5.22 eV above the valence-band top and 0.49 eV below the conduction-band bottom. It takes more than one electron at once (negative U), and there the charge −1 lies 0.17 eV higher and −2 lies 0.06 eV higher.", "Counting from the valence-band top, the study from r²SCAN's energies, in the same gap, has (+3/+2) at 3.71 eV; (+2/+1) at 4.12 eV; (+1/0) at 4.72 eV; (0/−1) at 5.11 eV; (−1/−2) at 5.17 eV; (−2/−3) at 5.37 eV.", "At a charge of +3, it has 6 O at 2.15 to 2.27 Å. At a charge of +2, with one unpaired electron and 65% of the atoms' spin on one Y and two Ta, it has 6 O at 2.20 to 2.33 Å. At a charge of +1, it has 8 O at 2.22 to 2.66 Å. At a charge of 0, with one unpaired electron and 77% of the atoms' spin on three Ta, it has 8 O at 2.26 to 2.69 Å. At a charge of −3, it has 6 O at 2.24 to 2.30 Å.", "In the study in r²SCAN, the last electron at a charge of −3 is bound hardly more deeply, if at all, than one that traps itself in the perfect crystal, which gains 0.62 eV with its self-interaction avoided. So it may belong or pass to the host, and that charge may not be stable. In such a compound of Ta, HSE06's gap may be too wide as well as too narrow, and the levels' depths err with it.", "Another form of this crystal is 4 meV per atom lower, so this one may be unstable to a distortion that this supercell can't hold."]}, "run_times": {"this_property": ["Our DFT code, r²SCAN single point (12 atoms, 75 k-points): 8 s on 4 vCPUs (AMD EPYC).", "Our DFT code, HSE06 single point with band energies (12 atoms, 45 k-points, bands at 4 k-points): 39 s on 16 vCPUs (AMD EPYC).", "Our DFT code, r²SCAN single point with band energies (12 atoms, 147 k-points, bands at 4 k-points): 11 s on 4 vCPUs (AMD EPYC).", "Our DFT code, r²SCAN DFPT Γ-point phonons, permittivity and Born charges with their ground state (12 atoms, 75 k-points, further k-points of its own for the field's response): 18 s on 16 vCPUs (AMD EPYC).", "pydefect, finite-size charge corrections, 27 runs: 2 to 4 s each on 4 vCPUs (AMD EPYC), summing to 62 s.", "Its runs, timed or not, include those on the perfect crystal, and the semilocal search for the defect's structures."]}}